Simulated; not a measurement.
{"molecule": "CrI3", "what": "How chromium triiodide ionises, takes up an electron and breaks into ions, in the gas", "formula": "CrI3", "about": "Each species is calculated as one molecule in vacuum, in its lowest form found. Molecules are chosen to fill series, and some have never been made.", "series": ["The ions of MI3, in the gas", "The ions of CrX3, in the gas", "The ions of CrIₙ, in the gas", "Ions by the loss of I from MI3, in the gas", "Ions by the loss of X from CrX3, in the gas", "Ions by the loss of I from CrIₙ, in the gas"], "method": {"program": "PySCF 2.15.1, with density fitting. Our own code converges most of its orbitals, by direct minimisation, moves the atoms, and does some of its sums in a faster order.", "structures": "Relaxed in ωB97X-D3(BJ) and def2-TZVP (def2-SVP on C and H past 12 atoms), with core potentials beyond Kr, and with diffuse s and p functions for an anion. Differences of its forces gave the harmonic vibrations. Hirshfeld's charges and spins rest on spherical, spin-restricted Hartree–Fock atoms in their ground configurations, with fractional fillings.", "search": "A neutral's shapes, conformers and spins were searched with the learned potential OrbMol-v2, and then with DFT. Each ion was relaxed in its likely spins, first in def2-SVP, from the neutral's structure, from forms that the potential proposed and, with up to 8 atoms, from stretched and bent ones. It's the lowest form that any start reached, even if its bonds changed. Other isomers weren't searched for, and may lie lower.", "energies": "Differences of single points on those structures, with all electrons and scalar relativity (X2C), in x2c-TZVPPall with diffuse s, p and d functions (on H, x2c-TZVPall with a diffuse s). Each electronic state is the lowest found in ωB97X-D3(BJ), and the other methods start from it. Open shells are unrestricted, and so is a singlet where that was found to lower it. The main method is ωB97M-V, whose VV10 term is added after convergence, and B2GP-PLYP is a double hybrid. Each species has the spin that is lowest in ωB97M-V, unless all three other functionals put another lower. PBE0, and r²SCAN more so, tend to spread a hole or an extra electron too widely, which makes such ions too stable. An anion counts only if it holds its electron, in ωB97M-V and at its own structure, since the energy of one that doesn't depends on the basis.", "CCSD(T)": "On BHandHLYP's determinant of the same state, in x2c-QZVPPall with diffuse s to f functions (on H, x2c-TZVPPall with diffuse s and p). The empty orbitals are cut to the natural ones with fillings over about 10⁻⁴, and MP2 adds the rest. The valence is correlated, with the outer core of groups 1 to 12 and the filled d shell of groups 13 and 14. It isn't extrapolated to a complete basis.", "shared_terms": "Every method's value includes the same spin–orbit shift, from two-component X2C with Boettger's screening, in a split-valence basis, with 30% exact and 70% non-collinear Slater exchange, whose spin part is scaled where a transition metal's spin would otherwise change. In tests that scaling itself lowered a state by up to 0.14 eV (2% of an ionisation energy), and which states had it isn't recorded. The shift can also miss much of a degenerate level's lowering, which matters most in small radicals of heavy metals. Adiabatic values and thresholds are for 0 K, with the same unscaled zero-point energies. Vertical ones have none. An affinity is positive where the anion lies below the neutral.", "neutrals_whose_search_was_refined_in_PBE0-D3(BJ)_in_dft": ["CrI3", "CrI2"]}, "checks_against_measurements": ["On 24 measured vertical ionisation energies of transition metals' compounds (d⁰ and d¹⁰ halides and oxides, metallocenes and two carbonyls), ωB97M-V is off by a mean of 0.22 eV (2.3%), which passes the limit of 5% that was set beforehand, as do its trends. It had no case like this one, so this counts as unchecked.", "On 23 measured adiabatic ionisation energies of transition metals' compounds (small oxides, carbonyls, Cp compounds and three monofluorides), ωB97M-V is off by a mean of 0.22 eV (2.9%), which passes the limit of 5% that was set beforehand, as do its trends. It had no case like this one, so this counts as unchecked.", "On 36 measured adiabatic electron affinities of transition metals' compounds (mostly oxides and carbonyls, with only two halides), ωB97M-V is off by a mean of 0.20 eV (9.8%), which passes the limit of 12% that was set beforehand, as do its trends. It had no case like this one, so this counts as unchecked.", "On 14 measured vertical detachment energies (two thirds of them of metal halides' closed-shell anions), ωB97M-V is off by a mean of 0.13 eV (2.7%), but that is too few to judge. It gave no value for 1 more. Its mean signed error is -2.0%, and its largest is 0.22 eV. Its differences between related molecules are 17% off, and 5 of the 5 that are clearly not zero have the right sign. The other methods' mean errors are PBE0-D3(BJ) 11.1% on 14, r²SCAN-D4 15.0% on 14, B2GP-PLYP-D3(BJ) 5.4% on 14, CCSD(T) 1.2% on 14.", "On 16 measured thresholds of dissociative ionisation (of halomethanes, three hydrides and three carbonyls), ωB97M-V is off by a mean of 0.25 eV (2.1%), which passes the limit of 3% that was set beforehand, as do its trends. It had no case like this one, so this counts as unchecked.", "Vertical affinities and the other thresholds have no check of their own."], "check_of_the_search": "120 of these molecules, of up to 25 atoms, were drawn at random and calculated again from other starts, with twice the search. Of 63 main-group ones, 59 kept their ionisation energies and adiabatic affinity within 0.05 eV (about 0.5% of an ionisation energy), and in 1 a value changed by over 0.2 eV or only one search found the ion. Of 57 with a transition metal, 54 kept their ionisation energies and adiabatic affinity within 0.05 eV (about 0.5% of an ionisation energy), and in none a value changed by over 0.2 eV or only one search found the ion.", "check_in_a_second_code": "Psi4 1.11 repeated ωB97M-V's single points for 56 small molecules drawn at random, from its own first guess and with no search for the electronic state. Of 99 adiabatic ionisation energies and affinities, 88 agree within 0.02 eV (about 0.2% of an ionisation energy, or 1% of an affinity), and 9 differ by over 0.1 eV. In 8 of those Psi4's total energies are the higher, as they would be if it stopped in a higher state. The median difference is 0.3 meV. ", "doubts": ["ωB97X-D3(BJ)'s bonds from iodine to heavy atoms are often 1 to 2% shorter than PBE0-D3(BJ)'s, and probably too short and stiff. We estimate that this lowers every method's vertical affinity and detachment energy by about 0.05 eV for each iodine, and by up to 0.3 eV (10 to 17%) in SnI4.", "Some of these results are doubtful; see the notes after them."], "ionisation": {"vertical_ionisation_energy": {"eV": {"ωB97M-V": 8.95, "PBE0-D3(BJ)": 8.87, "r²SCAN-D4": 8.36, "B2GP-PLYP-D3(BJ)": 9.01, "CCSD(T)": 9.03}, "agreement": "They agree on its sign, and span 0.67 eV (7% of ωB97M-V's).", "of_which_eV": {"spin–orbit": -0.33}}, "adiabatic_ionisation_energy": {"the_ion_is": "rearranged", "eV": {"ωB97M-V": 8.76, "PBE0-D3(BJ)": 8.89, "r²SCAN-D4": 9.27, "B2GP-PLYP-D3(BJ)": 9.1, "CCSD(T)": 8.98}, "agreement": "They agree on its sign, and span 0.51 eV (6% of ωB97M-V's).", "of_which_eV": {"zero-point": 0.0, "spin–orbit": -0.06}}, "the_ion's_relaxation_from_the_neutral's_structure_in_ωB97M-V_eV": -0.48, "the_orbital_that_is_emptied_in_ωB97M-V": {"percent_on": {"I 5p": 100}, "rms_radius_Å": 2.8, "without_that_electron_it_is_a": "triplet"}, "notes": ["CrI3⁺ has 1 new I–I contact at a bonding distance (2.64 Å).", "A spectrum is unlikely to show the adiabatic value, since that form is so unlike the neutral, and a barrier may lie between them.", "In the search's def2-SVP, the lowest form with the neutral's bonds is a triplet 0.6 eV higher, which may not be a minimum."]}, "attachment": {"vertical_electron_affinity": {"eV": {"ωB97M-V": 3.78, "PBE0-D3(BJ)": 3.44, "r²SCAN-D4": 3.14, "B2GP-PLYP-D3(BJ)": 3.3, "CCSD(T)": 3.48}, "agreement": "They agree on its sign, and span 0.64 eV (17% of ωB97M-V's).", "of_which_eV": {"spin–orbit": -0.03}}, "adiabatic_electron_affinity": {"eV": {"ωB97M-V": 4.27, "PBE0-D3(BJ)": 3.91, "r²SCAN-D4": 3.59, "B2GP-PLYP-D3(BJ)": 3.79, "CCSD(T)": 3.97}, "agreement": "They agree on its sign, and span 0.68 eV (16% of ωB97M-V's).", "of_which_eV": {"zero-point": 0.01, "spin–orbit": -0.06}}, "anion's_vertical_detachment_energy": {"eV": {"ωB97M-V": 4.52, "PBE0-D3(BJ)": 4.1, "r²SCAN-D4": 3.75, "B2GP-PLYP-D3(BJ)": 4.03, "CCSD(T)": 4.23}, "agreement": "They agree on its sign, and span 0.77 eV (17% of ωB97M-V's).", "of_which_eV": {"spin–orbit": -0.1}}, "the_ion's_relaxation_from_the_neutral's_structure_in_ωB97M-V_eV": -0.51, "the_extra_electron's_orbital_in_the_relaxed_anion_in_ωB97M-V": {"percent_on": {"I 5p": 50, "Cr 3d": 47}, "rms_radius_Å": 2.1, "without_that_electron_it_is_a": "quartet"}}, "breaking": {"a_threshold_is": "The least energy that an electron has to bring, for two parts at rest in their lowest forms. An ion can appear later than that, since no barrier or rate of breaking is calculated, and attachment happens only at the molecule's resonances, which aren't calculated either. A negative threshold means that the step gives out energy. To break a bond into neutrals or an ion pair, an electron usually has to excite the molecule first, which can take several eV more than the energy given. Only the breaks that are listed were calculated, and another, such as one within a ligand or the loss of H2 or HX, may need less.", "breaks": [{"parts": [{"species": "CrI2", "name": "chromium diiodide", "spins": {"CrI2": "quintet", "CrI2⁺": "sextet", "CrI2⁻": "sextet"}, "in_ωB97M-V_eV": {"adiabatic ionisation energy, to CrI2⁺ (rearranged)": 8.94, "adiabatic electron affinity": 3.04}, "notes": ["CrI2⁺ has 1 new I–I contact at a bonding distance (3.01 Å).", "In the search's def2-SVP, the lowest form with the neutral's bonds is a quartet 0.5 eV higher, which may not be a minimum."]}, {"species": "I", "name": "iodine atom", "spins": {"I": "doublet", "I⁺": "triplet", "I⁻": "singlet"}, "in_ωB97M-V_eV": {"adiabatic ionisation energy": 10.32, "adiabatic electron affinity": 2.92}}], "thresholds": [{"bond dissociation energy at 0 K": "CrI3 → CrI2 + I", "eV": {"ωB97M-V": 1.28, "PBE0-D3(BJ)": 1.62, "r²SCAN-D4": 1.91, "B2GP-PLYP-D3(BJ)": 1.78, "CCSD(T)": 1.56}, "agreement": "They agree on its sign, and span 0.63 eV (49% of ωB97M-V's).", "of_which_eV": {"zero-point": -0.02, "spin–orbit": -0.3}}, {"dissociative ionisation": "e⁻ + CrI3 → CrI2⁺ (rearranged) + I + 2 e⁻", "eV": {"ωB97M-V": 10.22, "PBE0-D3(BJ)": 10.45, "r²SCAN-D4": 10.8, "B2GP-PLYP-D3(BJ)": 10.69, "CCSD(T)": 10.62}, "agreement": "They agree on its sign, and span 0.58 eV (6% of ωB97M-V's).", "of_which_eV": {"zero-point": -0.02, "spin–orbit": -0.32}, "dissociation_energy_of_CrI3⁺_into_these_in_ωB97M-V_eV": 1.46}, {"dissociative ionisation": "e⁻ + CrI3 → CrI2 + I⁺ + 2 e⁻", "eV": {"ωB97M-V": 11.6, "PBE0-D3(BJ)": 11.98, "r²SCAN-D4": 12.29, "B2GP-PLYP-D3(BJ)": 12.05, "CCSD(T)": 11.82}, "agreement": "They agree on its sign, and span 0.69 eV (6% of ωB97M-V's).", "of_which_eV": {"zero-point": -0.02, "spin–orbit": -0.51}, "dissociation_energy_of_CrI3⁺_into_these_in_ωB97M-V_eV": 2.85}, {"dissociative attachment": "e⁻ + CrI3 → CrI2⁻ + I", "eV": {"ωB97M-V": -1.76, "PBE0-D3(BJ)": -1.37, "r²SCAN-D4": -1.0, "B2GP-PLYP-D3(BJ)": -1.26, "CCSD(T)": -1.4}, "agreement": "They agree on its sign, and span 0.76 eV (43% of ωB97M-V's).", "of_which_eV": {"zero-point": -0.03, "spin–orbit": -0.22}, "dissociation_energy_of_CrI3⁻_into_these_in_ωB97M-V_eV": 2.51}, {"dissociative attachment": "e⁻ + CrI3 → CrI2 + I⁻", "eV": {"ωB97M-V": -1.65, "PBE0-D3(BJ)": -1.35, "r²SCAN-D4": -1.1, "B2GP-PLYP-D3(BJ)": -1.13, "CCSD(T)": -1.38}, "agreement": "They agree on its sign, and span 0.55 eV (33% of ωB97M-V's).", "of_which_eV": {"zero-point": -0.02, "spin–orbit": 0.01}, "dissociation_energy_of_CrI3⁻_into_these_in_ωB97M-V_eV": 2.63}, {"ion pair": "e⁻ + CrI3 → CrI2⁺ (rearranged) + I⁻ + e⁻", "eV": {"ωB97M-V": 7.29, "PBE0-D3(BJ)": 7.48, "r²SCAN-D4": 7.8, "B2GP-PLYP-D3(BJ)": 7.78, "CCSD(T)": 7.68}, "agreement": "They agree on its sign, and span 0.51 eV (7% of ωB97M-V's).", "of_which_eV": {"zero-point": -0.02, "spin–orbit": -0.01}}]}], "notes": ["In ωB97M-V the lowest dissociative ionisation here is e⁻ + CrI3 → CrI2⁺ (rearranged) + I + 2 e⁻, at 10.22 eV. It's the lowest in the other methods too.", "Of the thresholds given, the lowest whose ion keeps its own bonds is e⁻ + CrI3 → CrI2 + I⁺ + 2 e⁻, at 11.60 eV.", "In ωB97M-V the lowest dissociative attachment here is e⁻ + CrI3 → CrI2⁻ + I, at -1.76 eV. Another is lower in r²SCAN-D4."]}, "structures": [{"species": "CrI3", "spin": "quartet", "⟨S²⟩_in_ωB97M-V": 3.96, "in_ωB97X-D3(BJ)": {"parts": [{"part": "Cr", "count": 1, "Hirshfeld_charge_e": 0.34, "Hirshfeld_spin": 3.24}, {"part": "I", "count": 3, "distances_Å": {"Cr–I": 2.454}, "Hirshfeld_charge_e": -0.11, "Hirshfeld_spin": -0.08}], "angles_degrees": {"I–Cr–I": [120]}, "zero_point_energy_eV": 0.06, "harmonic_wavenumbers_cm⁻¹": "47i 46 46 165 352 352", "atoms_Å": "Cr 0.000 0.000 0.000; I 0.554 -2.387 0.143; I -2.229 0.697 -0.755; I 1.665 1.685 0.644"}}, {"species": "CrI3⁺", "spin": "quintet", "⟨S²⟩_in_ωB97M-V": 6.07, "spins_relaxed": ["singlet", "triplet", "quintet"], "starts_relaxed": {"by the learned potential": 40, "by DFT": 15}, "in_ωB97X-D3(BJ)": {"parts": [{"part": "Cr", "count": 1, "Hirshfeld_charge_e": 0.47, "Hirshfeld_spin": 3.91}, {"part": "I", "count": 1, "distances_Å": {"Cr–I": 2.465}, "Hirshfeld_charge_e": -0.1, "Hirshfeld_spin": 0.01}, {"part": "I", "count": 1, "distances_Å": {"Cr–I": 2.674}, "Hirshfeld_charge_e": 0.34, "Hirshfeld_spin": 0.03}, {"part": "I", "count": 1, "distances_Å": {"Cr–I": 2.776}, "Hirshfeld_charge_e": 0.3, "Hirshfeld_spin": 0.05}], "angles_degrees": {"I–Cr–I": [58, 111, 169]}, "zero_point_energy_eV": 0.058, "harmonic_wavenumbers_cm⁻¹": "26 48 103 183 244 335", "atoms_Å": "Cr 0.000 0.000 0.000; I 1.813 -1.049 1.300; I -1.797 1.172 1.596; I -2.223 1.324 -1.008"}}, {"species": "CrI3⁻", "spin": "quintet", "⟨S²⟩_in_ωB97M-V": 6.04, "spins_relaxed": ["singlet", "triplet", "quintet"], "starts_relaxed": {"by the learned potential": 26, "by DFT": 10}, "in_ωB97X-D3(BJ)": {"parts": [{"part": "Cr", "count": 1, "Hirshfeld_charge_e": 0.24, "Hirshfeld_spin": 3.81}, {"part": "I", "count": 1, "distances_Å": {"Cr–I": 2.589}, "Hirshfeld_charge_e": -0.41, "Hirshfeld_spin": 0.06}, {"part": "I", "count": 2, "distances_Å": {"Cr–I": 2.609}, "Hirshfeld_charge_e": -0.42, "Hirshfeld_spin": 0.07}], "angles_degrees": {"I–Cr–I": [110, 111, 139]}, "zero_point_energy_eV": 0.052, "harmonic_wavenumbers_cm⁻¹": "30 42 80 134 266 289", "atoms_Å": "Cr 0.000 0.000 0.000; I 0.568 -2.519 0.195; I -2.431 0.326 -0.889; I 2.033 1.453 0.748"}}], "notes_on_the_results": {"doubts": ["ωB97M-V is 0.40 eV from CCSD(T) for e⁻ + CrI3 → CrI2⁺ (rearranged) + I + 2 e⁻ (and over 0.35 eV for 2 more thresholds), so the main value is unsure.", "CCSD(T) is unsure, since its triples move it by 0.72 eV for e⁻ + CrI3 → CrI2 + I⁺ + 2 e⁻ (and over 0.6 eV for 4 more thresholds).", "The spin–orbit shift, which is only rough for a transition metal's ions, is 0.51 eV for e⁻ + CrI3 → CrI2 + I⁺ + 2 e⁻ (and over 0.3 eV for the vertical ionisation energy and 2 more thresholds).", "In the reference determinant of B2GP-PLYP-D3(BJ), CrI3 is a mixture of spins (⟨S²⟩ is 4.07, against 3.75 for a pure quartet), which makes B2GP-PLYP-D3(BJ) less sure.", "In ωB97M-V, CrI3⁺ at the neutral's structure is a mixture of spins (⟨S²⟩ is 3.56, against 2.00 for a pure triplet), and no energy is corrected for that.", "In r²SCAN-D4, CrI3⁺ at the neutral's structure slid away from the electronic state that it started in.", "In ωB97M-V, CrI3 at the anion's structure is a mixture of spins (⟨S²⟩ is 4.11, against 3.75 for a pure quartet), and no energy is corrected for that.", "In r²SCAN-D4 the adiabatic ionisation energy is above the vertical one, by up to 0.64 eV in electronic energy, which a method's own lowest structures and states couldn't give. These are single points on ωB97X-D3(BJ)'s, so at least one of the two values is poor there."]}, "run_times": ["ωB97X-D3(BJ) relaxations of a neutral species, with its vibrations, and its single points in four functionals and with spin–orbit coupling, and its ions at that structure, its Hartree–Fock orbitals and its dipole in small fields, in PySCF (4 atoms): 936 s on 8 vCPUs (AMD EPYC).", "CCSD(T) in a quadruple-zeta basis, in PySCF, 6 runs (4 atoms): 708 to 1,054 s each on 16 vCPUs (AMD EPYC).", "search over the ions' shapes, conformers and spins, with the learned potential OrbMol-v2, 2 runs (3 to 4 atoms): 24 to 26 s each on 4 vCPUs (AMD EPYC).", "ωB97X-D3(BJ) relaxations of a cation, with its vibrations, and its single points in four functionals and with spin–orbit coupling, in PySCF (4 atoms): 1,751 s on 8 vCPUs (AMD EPYC).", "ωB97X-D3(BJ) relaxations of an anion, with its vibrations, and its single points in four functionals and with spin–orbit coupling, in PySCF (4 atoms): 927 s on 8 vCPUs (AMD EPYC).", "ωB97X-D3(BJ) relaxations of a neutral species, with its vibrations, and its single points in four functionals and with spin–orbit coupling, and its ions at that structure, its Hartree–Fock orbitals and its dipole in small fields, in PySCF, 2 runs (1 to 3 atoms): 43 to 968 s each on 4 vCPUs (AMD EPYC).", "CCSD(T) in a quadruple-zeta basis, in PySCF, 6 runs (3 atoms): 274 to 535 s each on 8 vCPUs (AMD EPYC, Intel Xeon).", "ωB97X-D3(BJ) relaxations of a cation, with its vibrations, and its single points in four functionals and with spin–orbit coupling, in PySCF, 2 runs (1 to 3 atoms): 61 to 1,390 s each on 4 vCPUs (AMD EPYC).", "ωB97X-D3(BJ) relaxations of an anion, with its vibrations, and its single points in four functionals and with spin–orbit coupling, in PySCF, 2 runs (1 to 3 atoms): 39 to 911 s each on 4 vCPUs (AMD EPYC).", "CCSD(T) in a quadruple-zeta basis, in PySCF, 3 runs (1 atoms): 11 to 45 s each on 4 vCPUs (AMD EPYC)."]}